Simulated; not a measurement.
{"formula": "Ba2AmOsO6", "space_group": "Fm-3m", "property": "optical response and colour of a metal", "method": {"name": "r²SCAN", "program": "dft", "known_error": "In our tests on 21 metals, its reflectance near 633 nm missed the measured one by 4 percentage points in the median, but by 19 to 28 in copper, TiN and AuAl₂, and in an earlier test by 38 in VN."}, "notes": ["The spectrum is that of independent particles, without local fields or spin–orbit coupling. The free electrons' damping isn't calculated, but taken as 0.1 eV. The transitions between bands are smeared by 0.1 eV, and their lifetimes, which would smooth peaks and dips, are left out.", "A reflectance is a flat surface's at normal incidence, and the colour is that of its mirror reflection in daylight. They and ε are means over polarisations. The film is free-standing and has that mean ε, and the sunlight is AM1.5G. The sphere is far smaller than the wavelength, and a value for a range is a mean over photon energy. The dip is the lowest clear local minimum from 390 to 750 nm, and its place is only rough.", "The remaining notes are on the crystal's structure and ground state.", "Nearly all the compounds of Am from which the hull is built are copies of like elements' compounds, so a missing competing phase is likelier than usual.", "A partly filled 5f shell has several states in r²SCAN, and a calculation can end in one that is up to 0.1 eV per atom above the lowest, with another gap and another ranking of the magnetic orders. In our tests against measurement, r²SCAN bound trivalent americium too weakly, by about 0.8 eV for each Am atom, and tetravalent by 0.4. So it can make americium divalent where it really isn't.", "The ground state's moments on americium are the spins alone, without the orbital moments that spin–orbit coupling brings. In trivalent americium, the usual kind, the orbital moment cancels the spin, so americium may really have no moment.", "r²SCAN puts the filled 5f levels of americium too high and the empty ones too low, which can close a gap, and then makes its magnetic order unreliable.", "Without a U, r²SCAN can turn an insulating oxide or halide with moments into a metal.", "The magnetic orders were compared without spin–orbit coupling, which is strong on Os, and can change which is lowest.", "r²SCAN can give a metal moments that are too large, or that the real one lacks, and can choose the wrong order."], "caution": "Some of these results are doubtful; see the notes after them.", "values": {"unscreened_plasma_energy_of_free_electrons_eV": null, "lowest_plasmon_eV": null, "interband_onset_eV": null, "reflectance_percent": {"450 nm": 13, "550 nm": 14, "633 nm": 11, "650 nm": 12}, "permittivity_at_633_nm": {"ε1": 2.8, "ε2": 1.6}, "dip_in_reflectance": {"wavelength_nm": 610, "reflectance_percent": 8}, "interband_ε2": {"0.5 eV": 6.4, "0.75 eV": 4.7, "1 eV": 4.2, "1.25 eV": 5.0, "1.5 eV": 6.1, "2 eV": 1.2, "3 eV": 0.64, "5 eV": 2.3}, "colour_CIELAB": {"L*": 43, "a*": -11, "b*": -3, "C*": 11}, "sunlight_absorbed_by_an_opaque_piece_percent": 80, "daylight_through_a_10_nm_film_percent": 87, "width_of_hyperbolic_range_eV": null, "absorption_of_a_small_sphere_in_water_um2_per_um3": {"400 to 700 nm": 4.6, "700 to 1350 nm": 9.1}, "mean_interband_ε2_from_800_to_2500_nm": 5.2}, "structure": {"cell": {"a": 8.467}, "sites": [["Ba", "8c", 0.25, 0.25, 0.25], ["Am", "4a", 0, 0, 0], ["Os", "4b", 0.5, 0.5, 0.5], ["O", "24e", 0.267, 0, 0]], "relaxed_in": "r²SCAN", "starting_structure": "a guess, made by putting other elements into another crystal's structure, with its cell estimated from like compounds, by learned potentials and a fit to DFT's volumes"}, "ground_state": {"method": "r²SCAN", "program": "dft", "energy_above_hull_meV_per_atom": 0, "magnetic_order": "ferrimagnetic"}, "notes_on_the_results": {"notes": ["In this method it is a semimetal, whose few free carriers depend on how the Fermi level is smeared. Their plasma energy comes out about 0.5 eV, which is too rough to count as a value, and the plasmon gets none either.", "Up to 8 eV, the mean ε₂ of the transitions between bands has local peaks of 7.7 at 1.4 eV, 2.2 at 2.5 eV and 5.9 at 4.3 eV. It is already over 1 at 0.3 eV, the lowest energy that is looked at, so no onset is given. But it falls under 1 higher up. Counting only energies below 5 eV, it stays there longest from 2.63 eV, and that stretch ends at 3.51 eV.", "At 633 nm, depending on the polarisation, the reflectance runs from 9 to 13%, a contrast of 3 points by the unrounded values.", "Between 0.5 and 5 eV, a small sphere of it in water absorbs with its most prominent peak at 1.56 eV, where its cross-section for each volume is 19 μm² per μm³ and ε is 0.14 + 4.0i for the polarisation that absorbs most. The sphere's plasmon needs ε₁ near −3.5 and a small ε₂.", "These are the figures of the magnetic order that is given, and can change much with that order. The plasma energy and colour can be far off if the moments are false. Correlation, which makes the electrons of a narrow f band heavier, is left out, so the real plasma energies are probably lower. Its magnetic order, with its orbitals, has less symmetry than the structure, and so adds to any difference between polarisations. Domains, or warmth, would average that part out. r²SCAN misplaces the f levels of Am, so the transitions from or to them are unreliable.", "The order of its spins splits polarisations that the structure makes alike, so its contrast between polarisations and any hyperbolic range may owe something to that order, and aren't given as values.", "The remaining notes are on the crystal's structure and ground state.", "A distortion to a lower symmetry strains the crystal by up to 1.1% and shifts atoms by up to 0.02 Å, which is averaged out in the structure that is given.", "Spin–orbit coupling takes the ground state's density of states at the Fermi level from 0.08 to 0.12 per eV per atom."]}, "run_times": {"this_property": ["r²SCAN single point with independent-particle optics (10 atoms, 600 k-points, 74 empty bands, k·p interpolation between the k-points, spin-polarised): 18 min on 16 vCPUs (Intel Xeon)."]}}